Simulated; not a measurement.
{"material": "monolayer MoS₂ on Mg(10-10)", "family": "contacts to monolayer semiconductors", "design": {"channel": "MoS2", "contact": "Mg", "face": "(10-10)"}, "system": "monolayer MoS₂ on Mg(10-10)", "channel": "MoS₂", "contact": "Mg", "contact_structure": "hcp", "contact_face": "(10-10)", "method": "One unstrained sheet on a slab of the contact, relaxed in r²SCAN+rVV10 by our DFT code, with 0.1 eV of Gaussian smearing, from a structure that the learned potential PET-MAD had chosen and relaxed. The Fermi level and the electrostatic potential are from r²SCAN+rVV10 single points in our DFT code. The work of separation is from r²SCAN+rVV10 single points on the whole and its two parts, in our DFT code. The free sheet's HSE06 band edges, from our DFT code, with corrections for spin–orbit coupling and the k-mesh from r²SCAN+rVV10 in VASP 6.6.1 (our patched build), are placed by the electrostatic potential at the sheet's innermost atoms. The values are the cells' weighted mean. The sheet can shift the work function even of this contact's underside, so that is taken from a single point on each bare slab, with the contact's atoms left in place, in r²SCAN+rVV10 in our DFT code. The change in the vacuum level is counted from that bare underside too, so it includes any change that the sheet makes by moving the contact's top atoms.", "check_against_measurements": {"summary": "Against published spectra of 18 monolayers on clean conductors (such as those of Bruix et al.), hole barriers were 0.20 eV off (root mean square, and 0.64 at worst), and the change from one channel to another 0.13 eV off, while three monolayer transistors' electron barriers (Xing et al. and Liu et al.) were 0.16 to 0.63 eV under the calculated ones. The change from one contact to another is much less sure: in those spectra it was 0.23 eV off, no better than predicting no change (0.20), and in devices, mostly of thicker flakes that were calculated as one sheet, it was 0.34 eV off against 0.42, a gain that rests on one laboratory's series, with only 5 of 14 large calculated changes measured at half their size or more. One more measured contact gave no result, as its relaxation didn't settle. A later comparison, with one spectrum each of MoSSe, WSSe, PtTe₂, phosphorene, arsenene and PbI₂ (such as that of Sakano et al.), was worse: their hole barriers were 0.38 eV off (0.73 for phosphorene), and a change of channel 0.41 eV, against 0.73 for predicting none. Beyond those, only the dichalcogenides of Mo and W, PtSe₂, InSe and GaSe were compared. The other properties, the metallic compounds and most of the other contacts weren't.", "properties": {"electron barrier": {"bar": "missed, with an error of 0.23 eV in a change of contact in spectra, against 0.20 for predicting no change, though it met the bar in devices and, over all the spectra, for a change of channel", "least_change_taken_as_resolved": "0.45 eV"}, "hole barrier": {"bar": "missed, with an error of 0.23 eV in a change of contact in spectra, against 0.20 for predicting no change, though it met the bar in devices and, over all the spectra, for a change of channel", "least_change_taken_as_resolved": "0.45 eV"}}, "failed": {"a barrier's change between two contacts, against spectra": "an error in a change of 0.23 eV, against a bar of 0.40 and 0.20 for predicting no change, though it beat that against devices"}}, "limits": "This is an ideal, clean and static contact to an undoped sheet, unlike a metal that is evaporated straight onto one. The free sheet's edges are moved rigidly, which leaves out the contact's screening of the gap and the mixing of their states. Barriers read from transistors can be far lower. Only pure Fe, Co and Ni have spin, and no charge density wave is looked for, though a contact's free top layer can relax into one. A thin slab's work function and the change in its vacuum level swing with its thickness, and the sheet can settle differently on each slab. Here the two slabs' changes are 0.02 eV apart (0.6% of the work function).", "caution": "Some of these results are doubtful; see the notes after them.", "definitions": "The electron barrier is the sheet's conduction edge less the Fermi level, and the hole barrier the Fermi level less its valence edge. The spacing is between the two facing planes of atoms. The work of separation parts the two without letting either relax.", "free_sheet": {"structure": "2H", "lattice_A": [3.172, 3.172], "ionisation_energy_eV": 6.305, "electron_affinity_eV": 4.228}, "values": {"electron_barrier_eV": 0.363, "hole_barrier_eV": 1.715, "work_function_of_slab_underside_eV": 3.654, "vacuum_level_change_on_adding_sheet_eV": 0.967, "rigid_work_of_separation_J_per_m2": 0.649, "spacing_between_outer_planes_A": 2.361}, "cells": [{"contact_thickness": "8 planes", "contact_strains": [0.0306, -0.0299], "area_A2": 130.73, "weight": 0.5, "values": {"electron_barrier_eV": 0.375, "hole_barrier_eV": 1.703, "work_function_of_slab_underside_eV": 3.655, "vacuum_level_change_on_adding_sheet_eV": 0.979, "rigid_work_of_separation_J_per_m2": 0.631, "spacing_between_outer_planes_A": 2.367}, "largest_force_eV_per_A": 0.026, "structure_from_learned_potential": {"cell_A": [[-1.586, 8.242, 0.0], [-15.861, 0.0, 0.0], [0.0, 0.0, 28.628]], "symbols": ["Mo", "S", "S", "Mo", "S", "S", "Mo", "S", "S", "Mo", "S", "S", "Mo", "S", "S", "Mo", "S", "S", "Mo", "S", "S", "Mo", "S", "S", "Mo", "S", "S", "Mo", "S", "S", "Mo", "S", "S", "Mo", "S", "S", "Mo", "S", "S", "Mo", "S", "S", "Mo", "S", "S", "Mg", "Mg", "Mg", "Mg", "Mg", "Mg", "Mg", "Mg", "Mg", "Mg", "Mg", "Mg", "Mg", "Mg", "Mg", "Mg", "Mg", "Mg", "Mg", "Mg", "Mg", "Mg", "Mg", "Mg", "Mg", "Mg", "Mg", "Mg", "Mg", "Mg", "Mg", "Mg", "Mg", "Mg", "Mg", "Mg", "Mg", "Mg", "Mg", "Mg", "Mg", "Mg", "Mg", "Mg", "Mg", "Mg", "Mg", "Mg", "Mg", "Mg", "Mg", "Mg", "Mg", "Mg", "Mg", "Mg", "Mg", "Mg", "Mg", "Mg", "Mg", "Mg", "Mg", "Mg"], "positions_A": [[-20.621, 5.714, 20.03], [-20.638, 7.536, 21.611], [-20.616, 7.534, 18.461], [-22.198, 8.451, 20.019], [-22.218, 10.275, 21.6], [-22.202, 10.286, 18.45], [-23.793, 11.181, 20.021], [-23.798, 13.019, 21.592], [-23.78, 13.028, 18.451], [-17.456, 5.694, 20.033], [-17.457, 7.527, 21.611], [-17.447, 7.547, 18.502], [-19.056, 8.442, 20.046], [-19.042, 10.286, 21.605], [-19.038, 10.279, 18.498], [-20.641, 11.204, 20.036], [-20.631, 13.034, 21.607], [-20.634, 13.024, 18.461], [-14.287, 5.701, 20.052], [-14.272, 7.532, 21.62], [-14.29, 7.526, 18.484], [-15.86, 8.461, 20.052], [-15.872, 10.282, 21.628], [-15.862, 10.277, 18.484], [-17.436, 11.201, 20.038], [-17.461, 13.027, 21.613], [-17.449, 13.037, 18.474], [-11.083, 5.696, 20.038], [-11.095, 7.526, 21.609], [-11.106, 7.516, 18.462], [-12.68, 8.428, 20.038], [-12.679, 10.265, 21.61], [-12.684, 10.272, 18.502], [-14.289, 11.176, 20.054], [-14.268, 13.021, 21.614], [-14.276, 13.014, 18.51], [-7.947, 5.688, 20.028], [-7.928, 7.527, 21.589], [-7.917, 7.519, 18.448], [-9.523, 8.442, 20.03], [-9.509, 10.27, 21.602], [-9.524, 10.274, 18.452], [-11.09, 11.198, 20.04], [-11.097, 13.022, 21.615], [-11.11, 13.015, 18.465], [-0.007, -0.022, 16.025], [-2.354, 2.054, 16.041], [-4.749, 4.094, 16.223], [-7.935, 0.038, 16.361], [-7.137, 6.158, 16.194], [-10.344, 2.073, 16.04], [-12.679, 4.154, 16.024], [-15.062, 6.188, 16.232], [-1.994, 5.15, 15.189], [-4.397, 7.212, 15.246], [-5.172, 1.039, 15.189], [-9.879, 5.158, 15.24], [-7.535, 3.072, 15.179], [-12.267, 7.221, 15.186], [-13.094, 1.022, 15.175], [-15.454, 3.102, 15.188], [-16.258, 7.212, 13.408], [-1.19, 1.03, 13.408], [-3.569, 3.091, 13.408], [-8.327, 7.212, 13.408], [-5.948, 5.151, 13.408], [-9.12, 1.03, 13.408], [-11.5, 3.091, 13.408], [-13.879, 5.151, 13.408], [-0.793, 4.121, 12.452], [-3.172, 6.181, 12.452], [-3.965, 0.0, 12.452], [-8.724, 4.121, 12.452], [-6.345, 2.06, 12.452], [-11.103, 6.181, 12.452], [-11.896, 0.0, 12.452], [-14.275, 2.06, 12.452], [-15.068, 6.181, 10.61], [0.0, 0.0, 10.61], [-2.379, 2.06, 10.61], [-7.138, 6.181, 10.61], [-4.758, 4.121, 10.61], [-7.931, 0.0, 10.61], [-10.31, 2.06, 10.61], [-12.689, 4.121, 10.61], [-15.465, 3.091, 9.712], [-1.983, 5.151, 9.712], [-4.362, 7.212, 9.712], [-7.534, 3.091, 9.712], [-5.155, 1.03, 9.712], [-9.913, 5.151, 9.712], [-12.293, 7.212, 9.712], [-13.086, 1.03, 9.712], [-13.879, 5.151, 7.805], [-16.258, 7.212, 7.805], [-1.19, 1.03, 7.805], [-5.948, 5.151, 7.805], [-3.569, 3.091, 7.805], [-8.327, 7.212, 7.805], [-9.12, 1.03, 7.805], [-11.5, 3.091, 7.805], [-14.275, 2.06, 7.0], [-0.793, 4.121, 7.0], [-3.172, 6.181, 7.0], [-6.345, 2.06, 7.0], [-3.965, 0.0, 7.0], [-8.724, 4.121, 7.0], [-11.103, 6.181, 7.0], [-11.896, 0.0, 7.0]]}, "structure_after_dft": {"cell_A": [[-1.586, 8.242, 0.0], [-15.861, 0.0, 0.0], [0.0, 0.0, 28.628]], "symbols": ["Mo", "S", "S", "Mo", "S", "S", "Mo", "S", "S", "Mo", "S", "S", "Mo", "S", "S", "Mo", "S", "S", "Mo", "S", "S", "Mo", "S", "S", "Mo", "S", "S", "Mo", "S", "S", "Mo", "S", "S", "Mo", "S", "S", "Mo", "S", "S", "Mo", "S", "S", "Mo", "S", "S", "Mg", "Mg", "Mg", "Mg", "Mg", "Mg", "Mg", "Mg", "Mg", "Mg", "Mg", "Mg", "Mg", "Mg", "Mg", "Mg", "Mg", "Mg", "Mg", "Mg", "Mg", "Mg", "Mg", "Mg", "Mg", "Mg", "Mg", "Mg", "Mg", "Mg", "Mg", "Mg", "Mg", "Mg", "Mg", "Mg", "Mg", "Mg", "Mg", "Mg", "Mg", "Mg", "Mg", "Mg", "Mg", "Mg", "Mg", "Mg", "Mg", "Mg", "Mg", "Mg", "Mg", "Mg", "Mg", "Mg", "Mg", "Mg", "Mg", "Mg", "Mg", "Mg", "Mg", "Mg"], "positions_A": [[-20.617, 5.714, 20.075], [-20.636, 7.534, 21.64], [-20.61, 7.533, 18.488], [-22.197, 8.452, 20.062], [-22.217, 10.276, 21.627], [-22.196, 10.287, 18.472], [-23.791, 11.181, 20.059], [-23.798, 13.02, 21.61], [-23.774, 13.027, 18.463], [-17.451, 5.696, 20.077], [-17.451, 7.529, 21.638], [-17.448, 7.547, 18.522], [-19.05, 8.445, 20.093], [-19.04, 10.289, 21.634], [-19.045, 10.279, 18.519], [-20.636, 11.206, 20.084], [-20.629, 13.034, 21.638], [-20.635, 13.022, 18.484], [-14.282, 5.703, 20.092], [-14.269, 7.534, 21.645], [-14.294, 7.521, 18.497], [-15.857, 8.459, 20.094], [-15.869, 10.285, 21.652], [-15.864, 10.277, 18.505], [-17.44, 11.206, 20.08], [-17.454, 13.031, 21.641], [-17.444, 13.043, 18.492], [-11.088, 5.701, 20.075], [-11.089, 7.535, 21.627], [-11.106, 7.523, 18.473], [-12.683, 8.43, 20.073], [-12.675, 10.269, 21.627], [-12.686, 10.273, 18.512], [-14.284, 11.18, 20.091], [-14.267, 13.024, 21.635], [-14.28, 13.014, 18.523], [-7.943, 5.69, 20.061], [-7.932, 7.528, 21.606], [-7.92, 7.524, 18.458], [-9.52, 8.45, 20.058], [-9.51, 10.272, 21.622], [-9.523, 10.28, 18.466], [-11.09, 11.201, 20.073], [-11.094, 13.027, 21.633], [-11.113, 13.023, 18.481], [-0.005, -0.038, 16.031], [-2.342, 2.059, 16.047], [-4.748, 4.109, 16.208], [-7.945, 0.025, 16.262], [-7.138, 6.179, 16.175], [-10.35, 2.061, 16.045], [-12.678, 4.159, 16.028], [-15.067, 6.182, 16.189], [-1.993, 5.14, 15.171], [-4.396, 7.216, 15.244], [-5.163, 1.055, 15.193], [-9.879, 5.149, 15.242], [-7.534, 3.067, 15.19], [-12.278, 7.22, 15.175], [-13.103, 1.022, 15.169], [-15.445, 3.1, 15.168], [-16.258, 7.212, 13.352], [-1.19, 1.03, 13.352], [-3.569, 3.091, 13.352], [-8.327, 7.212, 13.352], [-5.948, 5.151, 13.352], [-9.12, 1.03, 13.352], [-11.5, 3.091, 13.352], [-13.879, 5.151, 13.352], [-0.793, 4.121, 12.443], [-3.172, 6.181, 12.443], [-3.965, 0.0, 12.443], [-8.724, 4.121, 12.443], [-6.345, 2.06, 12.443], [-11.103, 6.181, 12.443], [-11.896, 0.0, 12.443], [-14.275, 2.06, 12.443], [-15.068, 6.181, 10.585], [0.0, 0.0, 10.585], [-2.379, 2.06, 10.585], [-7.138, 6.181, 10.585], [-4.758, 4.121, 10.585], [-7.931, 0.0, 10.585], [-10.31, 2.06, 10.585], [-12.689, 4.121, 10.585], [-15.465, 3.091, 9.729], [-1.983, 5.151, 9.729], [-4.362, 7.212, 9.729], [-7.534, 3.091, 9.729], [-5.155, 1.03, 9.729], [-9.913, 5.151, 9.729], [-12.293, 7.212, 9.729], [-13.086, 1.03, 9.729], [-13.879, 5.151, 7.791], [-16.258, 7.212, 7.791], [-1.19, 1.03, 7.791], [-5.948, 5.151, 7.791], [-3.569, 3.091, 7.791], [-8.327, 7.212, 7.791], [-9.12, 1.03, 7.791], [-11.5, 3.091, 7.791], [-14.275, 2.06, 6.988], [-0.793, 4.121, 6.988], [-3.172, 6.181, 6.988], [-6.345, 2.06, 6.988], [-3.965, 0.0, 6.988], [-8.724, 4.121, 6.988], [-11.103, 6.181, 6.988], [-11.896, 0.0, 6.988]]}}, {"contact_thickness": "10 planes", "contact_strains": [0.0306, -0.0299], "area_A2": 130.73, "weight": 0.5, "values": {"electron_barrier_eV": 0.35, "hole_barrier_eV": 1.728, "work_function_of_slab_underside_eV": 3.652, "vacuum_level_change_on_adding_sheet_eV": 0.955, "rigid_work_of_separation_J_per_m2": 0.667, "spacing_between_outer_planes_A": 2.354}, "largest_force_eV_per_A": 0.035, "structure_from_learned_potential": {"cell_A": [[-1.586, 8.242, 0.0], [-15.861, 0.0, 0.0], [0.0, 0.0, 31.401]], "symbols": ["Mo", "S", "S", "Mo", "S", "S", "Mo", "S", "S", "Mo", "S", "S", "Mo", "S", "S", "Mo", "S", "S", "Mo", "S", "S", "Mo", "S", "S", "Mo", "S", "S", "Mo", "S", "S", "Mo", "S", "S", "Mo", "S", "S", "Mo", "S", "S", "Mo", "S", "S", "Mo", "S", "S", "Mg", "Mg", "Mg", "Mg", "Mg", "Mg", "Mg", "Mg", "Mg", "Mg", "Mg", "Mg", "Mg", "Mg", "Mg", "Mg", "Mg", "Mg", "Mg", "Mg", "Mg", "Mg", "Mg", "Mg", "Mg", "Mg", "Mg", "Mg", "Mg", "Mg", "Mg", "Mg", "Mg", "Mg", "Mg", "Mg", "Mg", "Mg", "Mg", "Mg", "Mg", "Mg", "Mg", "Mg", "Mg", "Mg", "Mg", "Mg", "Mg", "Mg", "Mg", "Mg", "Mg", "Mg", "Mg", "Mg", "Mg", "Mg", "Mg", "Mg", "Mg", "Mg", "Mg", "Mg", "Mg", "Mg", "Mg", "Mg", "Mg", "Mg", "Mg", "Mg", "Mg", "Mg", "Mg", "Mg", "Mg", "Mg", "Mg", "Mg"], "positions_A": [[-28.54, 4.323, 22.79], [-28.525, 6.151, 24.362], [-28.542, 6.154, 21.212], [-30.107, 7.079, 22.801], [-30.112, 8.903, 24.377], [-30.128, 8.895, 21.226], [-31.686, 9.817, 22.803], [-31.694, 11.648, 24.372], [-31.712, 11.637, 21.226], [-25.353, 4.331, 22.781], [-25.376, 6.155, 24.362], [-25.354, 6.166, 21.211], [-26.948, 7.06, 22.78], [-26.955, 8.898, 24.351], [-26.933, 8.909, 21.212], [-28.55, 9.809, 22.788], [-28.532, 11.648, 24.349], [-28.52, 11.642, 21.207], [-22.213, 4.323, 22.815], [-22.2, 6.167, 24.374], [-22.191, 6.16, 21.268], [-23.797, 7.086, 22.803], [-23.79, 8.914, 24.375], [-23.787, 8.906, 21.228], [-25.362, 9.837, 22.794], [-25.383, 11.657, 24.377], [-25.354, 11.657, 21.225], [-19.014, 4.342, 22.825], [-19.027, 6.164, 24.401], [-19.019, 6.157, 21.256], [-20.592, 7.082, 22.811], [-20.617, 8.908, 24.385], [-20.604, 8.918, 21.248], [-22.199, 9.816, 22.805], [-22.201, 11.65, 24.383], [-22.188, 11.669, 21.276], [-15.837, 4.307, 22.805], [-15.831, 6.145, 24.376], [-15.843, 6.151, 21.269], [-17.445, 7.056, 22.823], [-17.42, 8.903, 24.383], [-17.435, 8.894, 21.28], [-19.028, 9.824, 22.824], [-19.011, 11.655, 24.391], [-19.035, 11.648, 21.255], [0.011, 0.031, 18.795], [-2.372, 2.067, 19.002], [-4.763, 4.098, 18.799], [-7.918, -0.026, 18.993], [-7.108, 6.177, 18.814], [-10.304, 2.046, 18.958], [-12.691, 4.163, 19.12], [-15.1, 6.196, 18.805], [-1.989, 5.142, 17.929], [-4.348, 7.223, 17.939], [-5.164, 1.029, 17.94], [-9.926, 5.161, 17.94], [-7.563, 3.092, 17.998], [-12.292, 7.195, 17.932], [-13.049, 1.036, 17.995], [-15.44, 3.097, 17.94], [-16.258, 7.212, 16.18], [-1.19, 1.03, 16.18], [-3.569, 3.091, 16.18], [-8.327, 7.212, 16.18], [-5.948, 5.151, 16.18], [-9.12, 1.03, 16.18], [-11.5, 3.091, 16.18], [-13.879, 5.151, 16.18], [-0.793, 4.121, 15.2], [-3.172, 6.181, 15.2], [-3.965, 0.0, 15.2], [-8.724, 4.121, 15.2], [-6.345, 2.06, 15.2], [-11.103, 6.181, 15.2], [-11.896, 0.0, 15.2], [-14.275, 2.06, 15.2], [-15.068, 6.181, 13.387], [0.0, 0.0, 13.387], [-2.379, 2.06, 13.387], [-7.138, 6.181, 13.387], [-4.758, 4.121, 13.387], [-7.931, 0.0, 13.387], [-10.31, 2.06, 13.387], [-12.689, 4.121, 13.387], [-15.465, 3.091, 12.454], [-1.983, 5.151, 12.454], [-4.362, 7.212, 12.454], [-7.534, 3.091, 12.454], [-5.155, 1.03, 12.454], [-9.913, 5.151, 12.454], [-12.293, 7.212, 12.454], [-13.086, 1.03, 12.454], [-13.879, 5.151, 10.606], [-16.258, 7.212, 10.606], [-1.19, 1.03, 10.606], [-5.948, 5.151, 10.606], [-3.569, 3.091, 10.606], [-8.327, 7.212, 10.606], [-9.12, 1.03, 10.606], [-11.5, 3.091, 10.606], [-14.275, 2.06, 9.713], [-0.793, 4.121, 9.713], [-3.172, 6.181, 9.713], [-6.345, 2.06, 9.713], [-3.965, 0.0, 9.713], [-8.724, 4.121, 9.713], [-11.103, 6.181, 9.713], [-11.896, 0.0, 9.713], [-12.689, 4.121, 7.804], [-15.068, 6.181, 7.804], [0.0, 0.0, 7.804], [-4.758, 4.121, 7.804], [-2.379, 2.06, 7.804], [-7.138, 6.181, 7.804], [-7.931, 0.0, 7.804], [-10.31, 2.06, 7.804], [-13.086, 1.03, 7.0], [-15.465, 3.091, 7.0], [-1.983, 5.151, 7.0], [-5.155, 1.03, 7.0], [-4.362, 7.212, 7.0], [-7.534, 3.091, 7.0], [-9.913, 5.151, 7.0], [-12.293, 7.212, 7.0]]}, "structure_after_dft": {"cell_A": [[-1.586, 8.242, 0.0], [-15.861, 0.0, 0.0], [0.0, 0.0, 31.401]], "symbols": ["Mo", "S", "S", "Mo", "S", "S", "Mo", "S", "S", "Mo", "S", "S", "Mo", "S", "S", "Mo", "S", "S", "Mo", "S", "S", "Mo", "S", "S", "Mo", "S", "S", "Mo", "S", "S", "Mo", "S", "S", "Mo", "S", "S", "Mo", "S", "S", "Mo", "S", "S", "Mo", "S", "S", "Mg", "Mg", "Mg", "Mg", "Mg", "Mg", "Mg", "Mg", "Mg", "Mg", "Mg", "Mg", "Mg", "Mg", "Mg", "Mg", "Mg", "Mg", "Mg", "Mg", "Mg", "Mg", "Mg", "Mg", "Mg", "Mg", "Mg", "Mg", "Mg", "Mg", "Mg", "Mg", "Mg", "Mg", "Mg", "Mg", "Mg", "Mg", "Mg", "Mg", "Mg", "Mg", "Mg", "Mg", "Mg", "Mg", "Mg", "Mg", "Mg", "Mg", "Mg", "Mg", "Mg", "Mg", "Mg", "Mg", "Mg", "Mg", "Mg", "Mg", "Mg", "Mg", "Mg", "Mg", "Mg", "Mg", "Mg", "Mg", "Mg", "Mg", "Mg", "Mg", "Mg", "Mg", "Mg", "Mg", "Mg", "Mg", "Mg", "Mg"], "positions_A": [[-28.535, 4.33, 22.797], [-28.526, 6.152, 24.359], [-28.542, 6.161, 21.202], [-30.106, 7.082, 22.811], [-30.112, 8.909, 24.371], [-30.131, 8.905, 21.218], [-31.692, 9.825, 22.813], [-31.693, 11.659, 24.365], [-31.71, 11.646, 21.212], [-25.354, 4.334, 22.797], [-25.374, 6.159, 24.362], [-25.352, 6.17, 21.206], [-26.949, 7.063, 22.796], [-26.953, 8.902, 24.347], [-26.93, 8.909, 21.201], [-28.546, 9.813, 22.8], [-28.534, 11.651, 24.344], [-28.524, 11.645, 21.196], [-22.206, 4.324, 22.829], [-22.196, 6.168, 24.37], [-22.2, 6.158, 21.256], [-23.791, 7.086, 22.82], [-23.786, 8.914, 24.374], [-23.791, 8.902, 21.218], [-25.358, 9.837, 22.81], [-25.38, 11.657, 24.376], [-25.353, 11.657, 21.222], [-19.013, 4.34, 22.831], [-19.027, 6.166, 24.389], [-19.02, 6.158, 21.241], [-20.597, 7.086, 22.816], [-20.612, 8.912, 24.378], [-20.599, 8.925, 21.229], [-22.196, 9.819, 22.814], [-22.194, 11.651, 24.375], [-22.189, 11.669, 21.26], [-15.84, 4.311, 22.812], [-15.831, 6.15, 24.367], [-15.842, 6.153, 21.255], [-17.44, 7.06, 22.83], [-17.423, 8.904, 24.375], [-17.436, 8.893, 21.264], [-19.023, 9.825, 22.831], [-19.012, 11.655, 24.383], [-19.037, 11.642, 21.234], [0.008, 0.033, 18.782], [-2.377, 2.061, 18.937], [-4.761, 4.086, 18.782], [-7.921, -0.011, 18.957], [-7.107, 6.177, 18.802], [-10.311, 2.059, 18.922], [-12.699, 4.146, 19.005], [-15.1, 6.183, 18.797], [-1.997, 5.144, 17.929], [-4.348, 7.22, 17.928], [-5.164, 1.021, 17.935], [-9.924, 5.174, 17.956], [-7.567, 3.098, 18.007], [-12.288, 7.189, 17.952], [-13.051, 1.025, 18.006], [-15.45, 3.097, 17.938], [-16.258, 7.212, 16.132], [-1.19, 1.03, 16.132], [-3.569, 3.091, 16.132], [-8.327, 7.212, 16.132], [-5.948, 5.151, 16.132], [-9.12, 1.03, 16.132], [-11.5, 3.091, 16.132], [-13.879, 5.151, 16.132], [-0.793, 4.121, 15.205], [-3.172, 6.181, 15.205], [-3.965, 0.0, 15.205], [-8.724, 4.121, 15.205], [-6.345, 2.06, 15.205], [-11.103, 6.181, 15.205], [-11.896, 0.0, 15.205], [-14.275, 2.06, 15.205], [-15.068, 6.181, 13.364], [0.0, 0.0, 13.364], [-2.379, 2.06, 13.364], [-7.138, 6.181, 13.364], [-4.758, 4.121, 13.364], [-7.931, 0.0, 13.364], [-10.31, 2.06, 13.364], [-12.689, 4.121, 13.364], [-15.465, 3.091, 12.479], [-1.983, 5.151, 12.479], [-4.362, 7.212, 12.479], [-7.534, 3.091, 12.479], [-5.155, 1.03, 12.479], [-9.913, 5.151, 12.479], [-12.293, 7.212, 12.479], [-13.086, 1.03, 12.479], [-13.879, 5.151, 10.603], [-16.258, 7.212, 10.603], [-1.19, 1.03, 10.603], [-5.948, 5.151, 10.603], [-3.569, 3.091, 10.603], [-8.327, 7.212, 10.603], [-9.12, 1.03, 10.603], [-11.5, 3.091, 10.603], [-14.275, 2.06, 9.762], [-0.793, 4.121, 9.762], [-3.172, 6.181, 9.762], [-6.345, 2.06, 9.762], [-3.965, 0.0, 9.762], [-8.724, 4.121, 9.762], [-11.103, 6.181, 9.762], [-11.896, 0.0, 9.762], [-12.689, 4.121, 7.824], [-15.068, 6.181, 7.824], [0.0, 0.0, 7.824], [-4.758, 4.121, 7.824], [-2.379, 2.06, 7.824], [-7.138, 6.181, 7.824], [-7.931, 0.0, 7.824], [-10.31, 2.06, 7.824], [-13.086, 1.03, 7.045], [-15.465, 3.091, 7.045], [-1.983, 5.151, 7.045], [-5.155, 1.03, 7.045], [-4.362, 7.212, 7.045], [-7.534, 3.091, 7.045], [-9.913, 5.151, 7.045], [-12.293, 7.212, 7.045]]}}], "notes_on_the_results": {"notes": ["some of the sheet's atoms lie about a bond's length from the contact's, so mixed states may lie in its gap"]}, "run_times": ["starting structure from the learned potential PET-MAD, 2 runs (109 to 125 atoms): 61 to 71 s each on 16 vCPUs (Intel Xeon).", "r²SCAN+rVV10 relaxation in our DFT code, 2 runs (109 to 125 atoms): 376 to 416 s each on 60 vCPUs (AMD EPYC, Intel Xeon).", "r²SCAN+rVV10 single point in our DFT code, 2 runs (109 to 125 atoms): 121 to 325 s each on 60 vCPUs (AMD EPYC).", "r²SCAN+rVV10 single points on the whole and its two parts in our DFT code, 2 runs (109 to 125 atoms): 240 to 323 s each on 60 vCPUs (AMD EPYC, Intel Xeon).", "single point in r²SCAN+rVV10, in our DFT code, 2 runs (64 to 80 atoms): 127 to 159 s each on 16 vCPUs (AMD EPYC, Intel Xeon)."]}